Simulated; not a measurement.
{"formula": "FrFeVF6", "space_group": "Imma", "property": "orbital make-up of the electronic states", "method": {"name": "r²SCAN+U (U = 2.5 eV on Fe and 1 eV on V), with Löwdin's projections of the states", "program": "our DFT code", "known_error": "In our tests on eleven compounds of Cr to Ni, VASP's U, which acts on other orbitals than our DFT code's, gave the d states 1 to 9 points more of the valence edge, in one made the lowest empty state another band's, and moved the d states' centre up by up to 0.4 eV and the anion's p down by up to 0.6 in the five where those were compared, while another choice of orbitals often changes a share by 10 to 60% of itself."}, "notes": ["Our DFT code projects the states on free atoms' orbitals, made orthogonal by Löwdin's method, and our own script averages over energy, so counts and shares are approximate.", "A shell's centre is the mean energy of the middle 80% of its filled states, over all its element's atoms, and its marks are the means around their 10% and 90% points. Its count includes its share of the bonds, so a formally empty shell has one too.", "What a shell has below the lowest energy that is counted, as in the 2s bands of N, O and F, is left out, so its count can be short.", "Energies are from the valence-band top, and states are counted down to −12 eV. A shell may have gaps between its marks, so its centre is a mean and needn't be a level. Weight in a distant band can pull a mark far out, and the centre too.", "The U lowers the filled states of the shell that it acts on and raises the empty ones, so these figures depend on its size.", "The shares of the highest filled and the lowest empty state are means over any states that are degenerate with them. Those within 0.3 eV can differ, since a flatter band nearby can outweigh that state.", "The rest of the states lies in shells that aren't named, such as most elements' outer s, or in no orbital, as between the atoms. Most metals' empty p shells aren't projected on, so their neighbours' counts and shares take in part of that weight.", "The values leave out spin–orbit coupling.", "The remaining notes are on the crystal's structure and ground state.", "Nearly all the compounds of Fr from which the hull is built are copies of like elements' compounds, so a missing competing phase is likelier than usual.", "In our tests on five chlorides and bromides, the gap in r²SCAN with a U was up to 1.5 eV too narrow. We have tested no fluoride, whose gap may be several eV too narrow.", "r²SCAN+U can choose the wrong magnetic order, or give one to a crystal that really has none."], "caution": "The crystal's structure or ground state is in some doubt; see the notes after the results.", "values": {"filled_shells": {"Fe 3d": {"electrons_per_atom": 6.1, "centre_eV": -3.22, "lower_mark_eV": -6.6, "upper_mark_eV": -0.3}, "V 3d": {"electrons_per_atom": 2.9, "centre_eV": -2.81, "lower_mark_eV": -6.8, "upper_mark_eV": -0.6}, "F 2p": {"electrons_per_atom": 5.7, "centre_eV": -5.34, "lower_mark_eV": -6.9, "upper_mark_eV": -4.0}}, "shares_within_0.3_eV_of_the_valence_band_top_percent": {"Fe 3d": 91, "F 2p": 6, "V 3d": 3, "the rest": 1}, "shares_within_0.3_eV_of_the_conduction_band_bottom_percent": {"V 3d": 87, "F 2p": 11, "Fe 3d": 1, "the rest": 2}, "shares_of_the_highest_filled_state_percent": {"Fe 3d": 89, "F 2p": 6, "V 3d": 4, "the rest": 1}, "shares_of_the_lowest_empty_state_percent": {"V 3d": 87, "F 2p": 11, "the rest": 2}}, "structure": {"cell": {"a": 7.337, "b": 7.59, "c": 10.564}, "sites": [["Fr", "4e", 0, 0.25, 0.628], ["Fe", "4c", 0.25, 0.25, 0.25], ["V", "4a", 0, 0, 0], ["F", "4e", 0, 0.25, 0.3245], ["F", "4e", 0, 0.25, 0.9411], ["F", "16j", 0.186, 0.045, 0.123]], "relaxed_in": "r²SCAN+U (U = 2.5 eV on Fe and 1 eV on V)", "starting_structure": "a guess, made by putting other elements into another crystal's structure, with its cell estimated from like compounds, by learned potentials and a fit to DFT's volumes"}, "ground_state": {"method": "r²SCAN+U", "program": "our DFT code", "energy_above_hull_meV_per_atom": 0, "magnetic_order": "antiferromagnetic"}, "notes_on_the_results": {"notes": ["The remaining notes are on the crystal's structure and ground state.", "The electrons with a U may settle in several states, and this is the lowest that a search found in this cell."]}, "run_times": {"this_property": ["Our DFT code, r²SCAN+U single point with density of states (36 atoms, 48 k-points, 384-point k-mesh for the density of states, spin-polarised): 5.4 min on 16 vCPUs (Intel Xeon)."]}}